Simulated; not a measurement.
{"formula": "Ce2Mg17Ru4", "space_group": "I-42m", "property": "plasma frequency and Fermi velocity", "method": {"name": "r²SCAN", "program": "The DFT code and BoltzTraP2 26.3.1", "known_error": "In our tests on 28 metals, its plasma frequencies missed the measured ones by 13% in the median and were mostly too high, most of all in the magnets Fe and FeSn, at 1.7 and 2.6 times the measured."}, "notes": ["BoltzTraP2 interpolated the bands from 1992 irreducible k-points. The sums over the Fermi surface are at 300 K, without spin–orbit coupling. The plasma frequency is Drude's, unscreened. All electrons are taken to have one mean free path λ, which isn't calculated. Correlations that make electrons heavier are left out.", "Where Ce's 4f states lie at the Fermi level, their correlation can make the real velocity and plasma frequency far lower.", "The remaining notes are on the crystal's structure and ground state.", "r²SCAN leaves the 4f electron of trivalent Ce at the Fermi level, which can make an insulator a metal. A partly filled 4f shell has several states in r²SCAN, and a calculation can end in one that is up to 0.1 eV per atom above the lowest."], "values": {"plasma_frequency_eV": 2.36, "rms_fermi_velocity_1e5_m_per_s": 3.13, "resistivity_times_mean_free_path_1e-16_ohm_m2": 31.0, "lowest_plasma_frequency_eV": 2.07, "highest_plasma_frequency_eV": 2.49, "resistivity_times_mean_free_path_along_best_axis_1e-16_ohm_m2": 28.8, "resistivity_times_mean_free_path_along_worst_axis_1e-16_ohm_m2": 36.6}, "structure": {"cell": {"a": 9.832, "c": 10.036}, "sites": [["Ce", "4e", 0, 0, 0.3545], ["Mg", "2a", 0, 0, 0], ["Mg", "8g", 0.3264, 0, 0.5], ["Mg", "8i", 0.2163, 0.2163, 0.0691], ["Mg", "16j", 0.0538, 0.2973, 0.8106], ["Ru", "8i", 0.1627, 0.1627, 0.3353]], "relaxed_in": "r²SCAN", "starting_structure": "a calculated one from the Materials Project"}, "ground_state": {"method": "r²SCAN", "program": "dft", "energy_above_hull_meV_per_atom": 0, "magnetic_order": "none"}, "notes_on_the_results": {"notes": ["The plasma frequency is 2.49 eV in the ab plane and 2.07 along c, with a root mean square of 2.36. On their own k-mesh, these sums have 0.46 states per eV and atom at the Fermi level.", "The resistivity times λ is 28.8 × 10⁻¹⁶ Ω m² in the ab plane and 36.6 along c, with a harmonic mean of 31.0."]}, "run_times": {"this_property": ["r²SCAN single point with band energies, 12 runs (23 atoms, 5×5×5 k-mesh): from 21 s (bands at 27 k-points) to 3.3 min (bands at 996 k-points) on 16 vCPUs (AMD EPYC), summing to 20 min.", "BoltzTraP2, band interpolation and Boltzmann transport, 6 runs (23 atoms, 7 bands): from 3 s (59 irreducible k-points) to 30 s (1,992 irreducible k-points) on 4 vCPUs (Intel Xeon), summing to 53 s.", "Together these used 5.3 vCPU-hours."]}}